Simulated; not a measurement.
{"formula": "C20H18Cr", "space_group": "P2_1/c", "property": "band gap", "method": {"name": "HSE06, without phonons or spin–orbit coupling", "program": "dft", "known_error": "In our tests on 44 magnetic insulators of 3d metals, HSE06 missed the measured gap, mostly an edge of absorption, by 0.7 eV on average, and was usually too wide."}, "notes": ["HSE06 can open a false gap in a magnetic chalcogenide, pnictide or intermetallic compound of V, Cr, Fe, Co or Ni that is really a metal, or make a real gap far too wide: in one of our tests three times the measured one.", "Coordinates of k are in the reciprocal axes of the conventional cell.", "The remaining notes are on the crystal's structure and ground state.", "r²SCAN+rVV10 can choose the wrong magnetic order, or give one to a crystal that really has none."], "structure": {"cell": {"a": 8.591, "b": 7.642, "c": 11.533, "beta": 99.44}, "sites": [["Cr", "2a", 0, 0, 0], ["C", "4e", 0.0438, 0.2139, 0.4907], ["C", "4e", 0.0527, 0.6445, 0.6844], ["C", "4e", 0.095, 0.7371, 0.097], ["C", "4e", 0.1112, 0.0989, 0.8506], ["C", "4e", 0.1683, 0.5886, 0.7776], ["C", "4e", 0.1714, 0.1956, 0.9534], ["C", "4e", 0.2508, 0.675, 0.1073], ["C", "4e", 0.3202, 0.6537, 0.7859], ["C", "4e", 0.3371, 0.1944, 0.0174], ["C", "4e", 0.3612, 0.7287, 0.2022], ["H", "4e", 0.0534, 0.1329, 0.5683], ["H", "4e", 0.1386, 0.4954, 0.8413], ["H", "4e", 0.179, 0.0128, 0.8033], ["H", "4e", 0.2833, 0.5865, 0.0418], ["H", "4e", 0.3421, 0.2453, 0.1063], ["H", "4e", 0.3872, 0.0627, 0.0237], ["H", "4e", 0.4096, 0.6135, 0.8585], ["H", "4e", 0.4133, 0.2246, 0.472], ["H", "4e", 0.4809, 0.6787, 0.2126]], "relaxed_in": "r²SCAN+rVV10", "starting_structure": "a measured one from the Crystallography Open Database"}, "values": {"band_gap_eV": 2.28, "gap_type": "direct", "valence_top_at": "zone-boundary point k = (0, 0, 0.5)", "conduction_bottom_at": "zone-boundary point k = (0, 0, 0.5)", "least_direct_gap_eV": 2.28}, "ground_state": {"method": "r²SCAN+rVV10", "program": "dft", "energy_above_hull_meV_per_atom": 157, "band_gap_eV": 1.15, "magnetic_order": "antiferromagnetic"}, "notes_on_the_results": {"notes": ["The valence bands are as high at the zone-boundary point k = (0.5, 0, −0.5), to within 0.01 eV.", "HSE06's result is from a start with the d or f orbitals filled another way.", "From the usual start a spin shrank or turned over, and the run ended 17 meV per atom higher, with no atom moved.", "The remaining notes are on the crystal's structure and ground state.", "Its volume ends 5% smaller than in the measured structure from which it began. The calculation leaves out thermal and zero-point expansion."]}, "run_times": {"this_property": ["HSE06 single point with band energies, 2 runs (78 atoms, 12 k-points, bands at 6 k-points, spin-polarised): 82 s to 2.2 min each on 32 vCPUs (Intel Xeon).", "PBEsol+U single point, 2 runs (78 atoms, 6 k-points, spin-polarised): 6 to 13 s each on 16 vCPUs.", "PBEsol+U search for the lowest filling of the orbitals (78 atoms, 6 k-points, spin-polarised, light settings): 15 s on 16 vCPUs (Intel Xeon).", "Together these used 2.1 vCPU-hours."]}}